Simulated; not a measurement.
{"formula": "Sn2SbSe", "space_group": "P4/mmm", "property": "electric field gradients and quadrupole couplings", "method": {"name": "r²SCAN+rVV10", "program": "dft", "known_error": "In our tests on 74 crystals, 83 quadrupole couplings of various elements lay typically 10% from the measured ones, and within 25% four times in five, though small ones can be far off."}, "notes": ["Spin–orbit coupling is left out, which can move the gradients at and beside Sn and Sb. In our tests it moved some heavy elements' by next to nothing, and Bi's in Bi₂Se₃ by over half."], "caution": "Some of these results are doubtful; see the notes after them.", "values": {"sites": null}, "structure": {"cell": {"a": 4.25, "c": 6.096}, "sites": [["Sn", "1a", 0, 0, 0], ["Sn", "1d", 0.5, 0.5, 0.5], ["Sb", "1b", 0, 0, 0.5], ["Se", "1c", 0.5, 0.5, 0]], "relaxed_in": "r²SCAN+rVV10", "starting_structure": "a calculated one from the Open Quantum Materials Database"}, "ground_state": {"method": "r²SCAN+rVV10", "program": "dft", "energy_above_hull_meV_per_atom": 46, "magnetic_order": "none"}, "notes_on_the_results": {"notes": ["The gradients are for atoms at rest. Vzz is the tensor's principal value of largest size, in 10²¹ V/m², and η its asymmetry. C_Q is the size of eQVzz/h, for ¹²¹Sb, which has spin 5/2 and Q = −543 mb (Stone, IAEA, INDC(NDS)-0833, 2021). A site's number counts its element's sites in the structure's order. None is given as a value, since a gradient at Sb didn't settle.", "The gradient at Sb didn't settle, since its Vzz of about −1.58 changes by 0.46 on a coarser mesh of k-points.", "Vzz at other sites: Sn1 −18.8, Sn2 +19.2, Se −1.07.", "At another element's site that isn't called unsure, a coarser mesh of k-points may change the gradient by up to a quarter, or by 0.04 × 10²¹ V/m² where it is small."]}, "run_times": {"this_property": ["r²SCAN+rVV10 single point with electric field gradients, 2 runs (4 atoms): 10 s (8,788 k-points) and 17 s (3,528 k-points) on 16 vCPUs."]}}